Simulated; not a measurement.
{"subject": "A step of wet etching: the Hf–O bond of Hf(OH)₃–OHf(OH)₃, attacked in water by H₃O⁺ (hydrolysis), with 2 further water molecules", "context": "The cluster is a free molecule that stands for one site of HfO₂, with no lattice to hold it. A metal starts with at most four neighbours here, fewer than it has in many solids, and so may react far more easily than its film. Its levels include its uptake of water, which is taken to be fast, so they aren't like for like with a nonmetal's. It can take up only the case's own few waters, which it shares with any second metal, so it may still have too few. The etchant is met in acid baths. Clusters and etchants are crossed systematically, so this needn't be a workable etch, and one step's rate isn't a film's etch rate.", "cluster_smiles": "[OH][Hf]([OH])([OH])[O:2][Hf:1]([OH])([OH])[OH]", "etchant_smiles": "[OH3+:3]", "numbered_atoms": "1 is the centre, 2 leaves it, and 3 or an atom like it attacks. Protons on N, O, S and halogens are free to move, so the names are of the starting forms.", "total_charge": 1, "method": {"search": "A learned potential (OrbMol-v2), with a correction for the solvent that we fitted to DFT, searched at random for the complexes, intermediates and saddles, with protons passing directly or by way of the other molecules. It kept only paths on which the named etchant breaks the named bond, though a water may bind the centre too, and which leave the cluster's other bonds whole. So an attack by another of the molecules, on another bond or on a capping group may be faster. It also left out structures with a further bridge to a metal, which can be much lower. Most of that search ran on a quicker network that we taught to copy the potential, which then refined the lowest. A second search tried more of the waters on each metal, and other ways of sharing them and their protons, at the minima and saddles of the likelier paths, and a third did so again at those that then seemed to decide the barrier. DFT converged those that seemed clearly lower, and ωB97M-V chose among them. B3LYP-D4 binds each of a metal's ligands about 10 kJ/mol more weakly than ωB97M-V. That, and its liking for H₃O⁺, were then allowed for in choosing those forms, the paths and the side wells. All structures are closed shells, so no path by way of radicals, or of the solid's own electrons and holes, was searched.", "structures_and_vibrations": "B3LYP-D4 in PySCF, in a C-PCM continuum of water with SMD's radii (but at least 2 Å for metals), then converged the lowest candidates, followed each saddle downhill to both its ends by relaxations in short steps, and gave the vibrations, by differences of its forces. Its basis is def2-SVP on H to F, and def2-TZVP on heavier atoms without the main groups' f functions, with diffuse functions on N, chalcogens and halogens. Every structure, vibration and energy here is from DFT or beyond. ", "energies": "Final energies are single points by PySCF, in the def2-TZVPD basis with density fitting, in SMD's continuum of water at 25 °C, with SMD18's radii for Br and I and at least 2 Å for each metal. Elements past Kr have def2's scalar-relativistic core potentials, and there is no other relativity, no spin–orbit coupling and no counterpoise correction. The second continuum is C-PCM, with 1.2 times the van der Waals radii (1.32 Å for H, and at least 2.4 Å for metals) and no surface tensions. The values in a vacuum are on the same structures. There most ions with two or more negative charges don't bind their last electrons, which only the basis holds in. CCSD(T) is a composite estimate of its basis limit in a vacuum, with ωB97M-V's solvation energy added: Hartree–Fock in quadruple zeta, MP2's correlation extrapolated from triple and quadruple zeta (both by PySCF), and Psi4's DLPNO-CCSD(T) less its local MP2 in triple zeta, with its normal cut-offs, but for a tight one on pairs and looser ones on triples. The bases are jun-cc-pV(n+d)Z for H, B to F and Al to Cl, cc-pwCVnZ for the d block, and aug-cc-pwCVnZ less its highest diffuse shell for the heavier p block, with core potentials from Cu on. The d block's outer cores and the heavier p block's d shells are correlated, and other cores are frozen. On 14 small reactions of ours, the local approximation was 0.014 eV (0.6% of their mean size) from canonical CCSD(T) on average, and at most 0.04 eV (3%), and bound every complex a little too weakly.", "charges_and_bond_orders": "Charges, Wiberg's bond orders (both in intrinsic atomic orbitals) and frontier levels are ωB97M-V's in SMD. Atoms are numbered by their lines in that point's own structure, and angles are in degrees.", "free_energies": "A free energy adds to each method's energy the zero-point and thermal terms of a rigid rotor and harmonic oscillator, with Grimme's free-rotor entropy for soft modes, at 1 mol/L. Each state is the lowest arrangement that was found for it, with no symmetry number or entropy of conformers, so values are for one bond. Changes of conformer and of hydrogen bonds, the moves of protons away from an intermediate's centre or within the reactants' and products' complexes, and a metal's uptake of water are all taken to be fast.", "barriers_and_rates": "The barrier is the largest rise in free energy along the path, from the separate reactants, their complex, or any intermediate that is reached before that rise's top. B3LYP-D4, with estimated thermal terms, judges which minima off the path are so reached. But where such a minimum seemed deep enough to raise the barrier, and its way in lay within about 30 kJ/mol of that top, ωB97M-V at 25 °C settles it for all methods. Every method's barrier is along the path that is lowest by ωB97M-V, which needn't be its own lowest. Rates are Eyring's, with no tunnelling or recrossing. The continuum is that of pure water at 25 °C at every temperature, which is a rough stand-in for a hot or concentrated bath, and its own entropy is counted in the energy. Bringing molecules together costs a gas's entropy here, so a barrier from the separate reactants probably grows too fast with temperature, by roughly 15 kJ/mol in 100 K, and these rates give no reliable activation energy."}, "known_errors": "These calculations missed their check against measurements, in every method. On 31 measured rates of molecules in water, ωB97M-V's barriers are 13 kJ/mol (17%) off on average, which is over a hundredfold in rate. It orders 49 of 53 clearly different pairs of molecules' rates rightly, but its differences are about as far off as the measured ones are large. Against 19 etch rates of Si, Ge and their compounds, each taken as one site's barrier, it's 27 kJ/mol (30%) off, and orders only 16 of 21 clear pairs rightly, so it doesn't predict selectivities. Its 22 activation energies are 30 kJ/mol (51%) too low on average. No molecule tested an oxidation, fluoride's attack on Si, or any bond of Si or Ge but Si–O, and nothing tested HfO₂, ZrO₂, a low-k film or any III–V compound but AlN. For metals, ωB97M-V's barriers are 15 kJ/mol (29%) too low on average for eight exchanges on dissolved Al and Ga. Against nine etch rates of metals' oxides they are 44 (54%) too low, and order only 8 of 14 clear pairs rightly. Water's own path also runs in such a bath, so a barrier above water's doesn't mean that this etchant slows the step. In our own tests, three new searches in place of the one, with an earlier and less thorough way of following them up, moved 102 barriers by 4 kJ/mol (6%) on average, 13 of them by over 10, and by at most 26. Converging and vibrating the structures again in a triple-zeta basis on every atom moved 21 smaller cases' barriers by 1.2 kJ/mol (1.4%) on average, and by at most 4. The forces leave out the grid's response. Adding it, on a finer grid, moved 34 structures' free energies by 0.3 kJ/mol on average (0.4% of a typical barrier), and by at most 3.", "separate_reactants": {"about": "The zero of every level is the cluster alone at 1 mol/L, and the etchant together with its waters at 1 mol/L, each in the continuum. Its metal has taken up no more water there, so the other levels include any that it then binds.", "cluster": {"centre": "Hf6", "centre's_charge": 1.86, "centre's_neighbours": [{"atoms": "Hf6–O5", "group": "O(Hf), which leaves", "length_ang": 1.968, "bond_order": 0.92, "charge": -0.86, "hydrogen_bonds_accepted": 0}, {"atoms": "Hf6–O7", "group": "OH", "length_ang": 1.984, "bond_order": 0.88, "charge": -0.87, "hydrogen_bonds_accepted": 0, "angle_from_the_leaving_atom": 113}, {"atoms": "Hf6–O8", "group": "OH", "length_ang": 2.009, "bond_order": 0.8, "charge": -0.87, "hydrogen_bonds_accepted": 1, "angle_from_the_leaving_atom": 103}, {"atoms": "Hf6–O9", "group": "OH", "length_ang": 1.998, "bond_order": 0.85, "charge": -0.88, "hydrogen_bonds_accepted": 0, "angle_from_the_leaving_atom": 109}], "highest_filled_eV": -10.87, "lowest_empty_eV": 0.514}, "etchant_with_its_waters": {"molecules": "H₃O⁺ + 2 H₂O", "highest_filled_eV": -12.399}}, "mechanism": "hydrolysis, in which the metal's uptake of water isn't counted as a step of its own", "lowest_path_found": [{"point": "the reactants' complex", "molecules": "Hf₂H₁₃O₁₀⁺", "free_energy_at_25_C_kJ_per_mol": {"ωB97M-V": -114.0, "PBE0-D3(BJ)": -89.4, "r²SCAN-D4": -102.3, "LC-ωPBE-D3(BJ)": -109.7, "ωB97M-V in C-PCM": -148.6}, "energy_without_thermal_terms_by_ωB97M-V_kJ_per_mol": -179.4, "centre": "Hf6", "centre's_charge": 1.75, "centre's_neighbours": [{"atoms": "Hf6–O5", "group": "OH(Hf), which leaves", "length_ang": 2.179, "bond_order": 0.46, "charge": -0.81, "hydrogen_bonds_accepted": 0}, {"atoms": "Hf6–O7", "group": "OH", "length_ang": 2.05, "bond_order": 0.71, "charge": -0.81, "hydrogen_bonds_accepted": 1, "angle_from_the_leaving_atom": 85}, {"atoms": "Hf6–O8", "group": "OH", "length_ang": 2.005, "bond_order": 0.86, "charge": -0.86, "hydrogen_bonds_accepted": 0, "angle_from_the_leaving_atom": 162}, {"atoms": "Hf6–O9", "group": "OH", "length_ang": 1.994, "bond_order": 0.89, "charge": -0.85, "hydrogen_bonds_accepted": 0, "angle_from_the_leaving_atom": 98}, {"atoms": "Hf6–O10", "group": "OH₂", "length_ang": 2.255, "bond_order": 0.36, "charge": -0.71, "hydrogen_bonds_accepted": 0, "angle_from_the_leaving_atom": 79}, {"atoms": "Hf6–O11", "group": "OH₂", "length_ang": 2.311, "bond_order": 0.32, "charge": -0.69, "hydrogen_bonds_accepted": 0, "angle_from_the_leaving_atom": 83}]}, {"point": "saddle 1", "what": "Between the two ends of its descents, Hf6–O5 breaks.", "unstable_mode_per_cm": "104i", "that_mode_mostly_changes": ["O5–Hf6"], "free_energy_at_25_C_kJ_per_mol": {"ωB97M-V": -59.3, "PBE0-D3(BJ)": -40.3, "r²SCAN-D4": -49.4, "LC-ωPBE-D3(BJ)": -54.3, "ωB97M-V in C-PCM": -88.9}, "energy_without_thermal_terms_by_ωB97M-V_kJ_per_mol": -121.4, "centre": "Hf6", "centre's_charge": 1.9, "centre's_neighbours": [{"atoms": "Hf6–O5", "group": "OH(Hf), which leaves", "length_ang": 3.08, "bond_order": 0.07, "charge": -0.8, "hydrogen_bonds_accepted": 0}, {"atoms": "Hf6–O7", "group": "OH", "length_ang": 2.014, "bond_order": 0.78, "charge": -0.83, "hydrogen_bonds_accepted": 1, "angle_from_the_leaving_atom": 76}, {"atoms": "Hf6–O8", "group": "OH", "length_ang": 1.959, "bond_order": 0.97, "charge": -0.82, "hydrogen_bonds_accepted": 0, "angle_from_the_leaving_atom": 172}, {"atoms": "Hf6–O9", "group": "OH", "length_ang": 2.016, "bond_order": 0.77, "charge": -0.83, "hydrogen_bonds_accepted": 1, "angle_from_the_leaving_atom": 77}, {"atoms": "Hf6–O10", "group": "OH", "length_ang": 1.996, "bond_order": 0.83, "charge": -0.86, "hydrogen_bonds_accepted": 1, "angle_from_the_leaving_atom": 62}]}, {"point": "the products' complex", "molecules": "HfH₉O₆⁺ + HfH₄O₄", "free_energy_at_25_C_kJ_per_mol": {"ωB97M-V": -69.6, "PBE0-D3(BJ)": -54.9, "r²SCAN-D4": -60.4, "LC-ωPBE-D3(BJ)": -67.8, "ωB97M-V in C-PCM": -86.5}, "energy_without_thermal_terms_by_ωB97M-V_kJ_per_mol": -129.8, "centre": "Hf6", "centre's_charge": 1.74, "centre's_neighbours": [{"atoms": "Hf6–O5", "group": "OH(Hf), which leaves", "length_ang": 6.814, "bond_order": 0, "charge": -0.82, "hydrogen_bonds_accepted": 0}, {"atoms": "Hf6–O3", "group": "OH", "length_ang": 2.006, "bond_order": 0.84, "charge": -0.87, "hydrogen_bonds_accepted": 0}, {"atoms": "Hf6–O7", "group": "OH₂", "length_ang": 2.262, "bond_order": 0.36, "charge": -0.71, "hydrogen_bonds_accepted": 0}, {"atoms": "Hf6–O8", "group": "OH₂", "length_ang": 2.272, "bond_order": 0.35, "charge": -0.71, "hydrogen_bonds_accepted": 0}, {"atoms": "Hf6–O9", "group": "OH", "length_ang": 2.002, "bond_order": 0.86, "charge": -0.86, "hydrogen_bonds_accepted": 0}, {"atoms": "Hf6–O10", "group": "OH₂", "length_ang": 2.263, "bond_order": 0.36, "charge": -0.71, "hydrogen_bonds_accepted": 0}, {"atoms": "Hf6–O11", "group": "OH", "length_ang": 2.002, "bond_order": 0.86, "charge": -0.86, "hydrogen_bonds_accepted": 0}]}], "barrier": {"at_25_C_kJ_per_mol": {"ωB97M-V": 54.7, "PBE0-D3(BJ)": 49.1, "r²SCAN-D4": 52.9, "LC-ωPBE-D3(BJ)": 55.4, "ωB97M-V in C-PCM": 62.1}, "range_over_the_methods_kJ_per_mol": 13.0, "that_range_as_percent_of_ωB97M-V's_barrier": 24, "by_ωB97M-V_it_runs": "from the reactants' complex to saddle 1", "its_parts_by_ωB97M-V_kJ_per_mol": {"energy_in_a_vacuum": 63.5, "the_continuum": -5.4, "zero_point_energy": -3.0, "thermal_enthalpy": -0.8, "minus_T_times_entropy": 0.4}, "the_same_rise_by_the_structures'_B3LYP-D4_kJ_per_mol": 48.7}, "rates": [{"celsius": 25, "barrier_by_ωB97M-V_kJ_per_mol": 54.7, "log10_of_the_rate_per_second_with_1_mol_per_L_of_etchant": {"ωB97M-V": 3.2, "PBE0-D3(BJ)": 4.2, "r²SCAN-D4": 3.5, "LC-ωPBE-D3(BJ)": 3.1, "ωB97M-V in C-PCM": 1.9}}, {"celsius": 80, "barrier_by_ωB97M-V_kJ_per_mol": 54.9, "log10_of_the_rate_per_second_with_1_mol_per_L_of_etchant": {"ωB97M-V": 4.8, "PBE0-D3(BJ)": 5.6, "r²SCAN-D4": 5.0, "LC-ωPBE-D3(BJ)": 4.7, "ωB97M-V in C-PCM": 3.8}}, {"celsius": 160, "barrier_by_ωB97M-V_kJ_per_mol": 55.1, "log10_of_the_rate_per_second_with_1_mol_per_L_of_etchant": {"ωB97M-V": 6.3, "PBE0-D3(BJ)": 7.0, "r²SCAN-D4": 6.5, "LC-ωPBE-D3(BJ)": 6.2, "ωB97M-V in C-PCM": 5.6}}], "net_reaction": {"about": "That bond's reaction with the neutral reagent, between separate molecules in the continuum with no explicit water, each at 1 mol/L but for water, which is pure. Against eight measured equilibria, ωB97M-V's net reactions are 28 kJ/mol (109%) too favourable for the four in which HF replaces a borate's OH, and 6 (47%) off on average for the rest.", "smiles": "O + [OH][Hf]([OH])([OH])[O][Hf]([OH])([OH])[OH] >> [OH][Hf]([OH])([OH])[OH] + [OH][Hf]([OH])([OH])[OH]", "free_energy_at_25_C_kJ_per_mol": {"ωB97M-V": 4.7, "PBE0-D3(BJ)": 6.4, "r²SCAN-D4": 6.4, "LC-ωPBE-D3(BJ)": 4.1, "CCSD(T)": 12.6, "ωB97M-V in C-PCM": 1.8}, "energy_without_thermal_terms_by_ωB97M-V_kJ_per_mol": 36.6}, "starts_in_the_search": 12317, "series": ["M(OH)₃–OM(OH)₃, in which what changes is the element M", "Hf(OH)₃ bound to a metal through O, in which what changes is the group that leaves", "Hf(OH)₃–OHf(OH)₃ with each etchant"], "structures_ang": {"the separate cluster": ["O -1.800 1.002 2.934", "Hf -0.548 -0.175 1.911", "O -1.511 -1.560 0.855", "O 0.728 -0.978 3.224", "O 0.408 0.819 0.498", "Hf 0.603 0.547 -1.441", "O 2.437 0.015 -1.981", "O -0.698 -0.933 -1.832", "O 0.066 2.229 -2.377", "H -2.575 1.449 2.565", "H -1.360 -1.530 -0.115", "H 1.362 -1.684 3.034", "H 3.184 -0.222 -1.414", "H -0.691 -1.492 -2.621", "H 0.396 2.512 -3.241"], "the reactants' complex": ["O 0.181 -0.879 3.475", "Hf -0.895 -0.989 1.801", "O -2.404 -2.066 2.437", "O -1.874 0.745 1.423", "O 0.775 -0.171 0.697", "Hf 1.061 0.471 -1.366", "O 0.269 -1.357 -1.845", "O 0.783 1.337 -3.153", "O 2.999 0.026 -1.518", "O -0.832 1.568 -0.819", "O 1.850 2.405 -0.376", "O -0.632 -2.500 0.230", "H -0.089 -1.296 4.305", "H -3.085 -2.735 2.551", "H -2.826 0.824 1.579", "H -0.121 -1.551 -2.709", "H 0.012 1.792 -3.518", "H 3.795 0.557 -1.390", "H -1.471 1.816 -1.504", "H 1.544 0.012 1.259", "H -1.335 1.323 0.020", "H 2.701 2.765 -0.676", "H 1.244 3.160 -0.293", "H -0.295 -2.134 -0.675", "H -1.357 -3.123 0.066"], "saddle 1": ["O 1.805 -0.782 -0.103", "Hf -0.205 -1.692 -0.635", "O 0.728 -3.381 0.650", "O 0.605 -2.648 -2.202", "O -0.705 0.051 -1.359", "Hf -0.006 2.671 0.102", "O 1.782 1.823 -0.271", "O 0.310 4.457 0.844", "O -0.959 1.606 1.523", "O -1.041 2.807 -1.600", "O -0.621 -0.985 1.494", "O -1.956 -2.663 -0.648", "H 2.268 -1.071 0.699", "H 0.402 -3.523 1.554", "H 1.492 -2.537 -2.570", "H 2.623 2.270 -0.093", "H -0.009 5.328 0.568", "H 0.797 -4.260 0.242", "H -1.935 3.174 -1.666", "H -1.021 0.863 -1.785", "H 1.860 0.225 -0.138", "H -1.364 -1.417 1.943", "H -2.842 -2.315 -0.484", "H -0.774 0.012 1.565", "H -1.232 1.984 2.371"], "the products' complex": ["O -0.339 -2.399 -0.788", "Hf -1.093 -2.193 1.057", "O 0.665 2.210 -2.672", "O 0.470 -1.504 2.094", "O -1.962 -3.769 1.841", "Hf 0.972 1.818 -0.729", "O 0.891 1.012 1.383", "O -1.194 1.132 -0.721", "O 2.962 2.012 -0.631", "O 1.322 -0.372 -1.180", "O 0.486 3.605 0.034", "O -2.315 -0.611 0.929", "H -0.862 -2.663 -1.560", "H 0.780 -1.797 2.963", "H 0.781 0.059 1.675", "H 0.493 1.570 2.068", "H -1.628 1.022 -1.580", "H 3.617 1.902 -1.333", "H 2.207 -0.729 -1.011", "H -2.359 -4.563 1.458", "H 0.675 -1.132 -1.087", "H 0.749 1.581 -3.401", "H -0.388 3.925 0.294", "H -1.648 0.510 -0.079", "H -3.282 -0.627 0.974"]}, "run_times": ["search by a learned potential (OrbMol-v2) plus a model of solvation (25 atoms): 517 s on 32 vCPUs (Intel Xeon).", "convergence of saddles, with the descents to their ends, by B3LYP-D4 in C-PCM water, in PySCF, 3 runs (25 atoms): 392 to 931 s each on 8 vCPUs (AMD EPYC, Intel Xeon).", "relaxation of the lowest candidates by B3LYP-D4 in C-PCM water, in PySCF, 4 runs (15 to 25 atoms): 427 to 684 s each on 8 vCPUs (AMD EPYC, Intel Xeon).", "search by a learned potential (OrbMol-v2) plus a model of solvation, 5 runs (10 to 25 atoms): 83 to 777 s each on 16 vCPUs (AMD EPYC, Intel Xeon).", "vibrations by B3LYP-D4 in C-PCM water, in PySCF, 6 runs (15 to 25 atoms): 311 to 2,251 s each on 16 vCPUs (AMD EPYC).", "def2-TZVPD single points in PySCF, in four functionals in SMD water, and in ωB97M-V also in C-PCM and a vacuum, 10 runs (3 to 25 atoms): 18 to 1,829 s each on 4 vCPUs (AMD EPYC, Intel Xeon).", "relaxation of the lowest candidates by B3LYP-D4 in C-PCM water, in PySCF, 3 runs (3 to 10 atoms): 17 to 189 s each on 4 vCPUs (AMD EPYC, Intel Xeon).", "vibrations by B3LYP-D4 in C-PCM water, in PySCF, 3 runs (3 to 10 atoms): 7 to 174 s each on 4 vCPUs (AMD EPYC).", "search by a learned potential (OrbMol-v2) plus a model of solvation, 2 runs (3 to 9 atoms): 10 to 290 s each on 4 vCPUs (AMD EPYC)."]}